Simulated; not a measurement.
{"formula": "AgTiSnS4", "space_group": "Imma", "property": "band gap", "method": {"name": "HSE06, without phonons or spin–orbit coupling", "program": "dft", "known_error": "We have no test on such magnets, and in our tests on 44 magnetic insulators of 3d metals HSE06 missed the measured gap by 0.7 eV on average."}, "notes": ["Whether the gap is direct is judged in the zone of the magnetic cell, which is twice as large as the crystal's primitive cell and folds its bands.", "HSE06 can hold up moments and open a false gap in a compound that is really a metal, as many with one d electron or a mixed valence are.", "HSE06 with spin–orbit coupling isn't set up here for magnets.", "Spin–orbit coupling, which is left out, may change this gap."], "caution": "Some of these results are doubtful; see the notes after them.", "structure": {"cell": {"a": 7.266, "b": 7.645, "c": 10.758}, "sites": [["Ag", "4e", 0, 0.25, 0.637], ["Ti", "4c", 0.25, 0.25, 0.25], ["Sn", "4a", 0, 0, 0], ["S", "8h", 0, 0.0282, 0.2425], ["S", "8i", 0.2473, 0.25, 0.0242]], "relaxed_in": "r²SCAN", "starting_structure": "a calculated one, made by putting other elements into a structure from the Materials Project or the Crystallography Open Database and relaxing it with the learned potential PET-OMat"}, "values": {"band_gap_eV": 0.87, "gap_type": "indirect", "least_direct_gap_eV": 0.91, "band_gap_with_spin_orbit_eV": null, "sizes_of_the_largest_moments_within_atomic_spheres_μB": {"Ti": 0.6}}, "ground_state": {"method": "r²SCAN", "program": "dft", "energy_above_hull_meV_per_atom": 0, "band_gap_eV": 0.0, "band_gap_with_spin_orbit_eV": 0.0, "magnetic_order": "antiferromagnetic"}, "notes_on_the_results": {"notes": ["HSE06's state is the lower of two that were found with the d or f orbitals filled differently, by 5 meV per atom.", "The structure was relaxed as a metal's, since r²SCAN leaves it no gap.", "The remaining notes are on the crystal's structure and ground state.", "Only some starts reach its moments, and DFT often gives such a metal moments that the real one lacks, so this one's may not be real."]}, "run_times": {"this_property": ["HSE06 single point with band energies (28 atoms, 36 k-points, bands at 16 k-points, spin-polarised): 4.2 min on 32 vCPUs (AMD EPYC).", "PBEsol+U single point, 2 runs (28 atoms, 4 k-points, spin-polarised): 19 to 27 s each on 4 vCPUs (AMD EPYC).", "PBEsol+U search for the lowest filling of the orbitals (28 atoms, 4 k-points, spin-polarised, light settings): 4.5 min on 4 vCPUs (AMD EPYC).", "HSE06 single point with band energies, 5 runs (28 atoms, 36 k-points, spin-polarised): from 42 min (bands at 21 k-points) to 58 min (bands at 16 k-points) on 32 vCPUs (AMD EPYC), summing to 3.9 h.", "Together these used 126 vCPU-hours."]}}